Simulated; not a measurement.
{"step": "Ta(CO)4* → Ta(CO)3* + CO*", "face": "ε-TaN(10-11)", "about": "Part of a network of reactions for the thermal atomic layer deposition of TaN on itself. The slab was cut from the crystal at rev-vdW-DF2's lattice (a = 5.210, c = 2.913 Å), and is 9.2 Å thick, with its lowest 58% of atoms held and N outermost. In rev-vdW-DF2 it had the lowest surface energy of 12 endings with the film's own formula, of 4 low-index faces that aren't polar, each in its smallest cell. In rev-vdW-DF2's tests of this slab with Cl, CO and an adatom, a finer k-mesh than the energies' moved an energy of adsorption by up to 0.02 eV (0.7%), a wider cell (where the site was the same) by 0.006 eV (0.3%), and more held layers by 0.03 eV (1.1%), where the percentages are of those energies' mean size. Vibrations are taken on a rigid slab, so by the reduced mass the stretch of a bond to one of its N, other than H's, can be a quarter or more too low. The film is taken to be this form of the crystal, though it may grow in another, or be amorphous.", "method": "Plane-wave PAW DFT in our DFT code. rev-vdW-DF2 made the structures and vibrations, from starts that learned potentials proposed, and r²SCAN+rVV10, optB88-vdW and RPBE are single points on those structures. optB88-vdW is close kin to rev-vdW-DF2, so their agreement shows little, and RPBE has no dispersion, so it binds large fragments too weakly. A star marks what is adsorbed. Each fragment is alone in its cell on a clean face, where a film that grows is crowded and rough. Energies are electronic, with no zero-point energy unless they say so. The slab is Ta48N48, with its lowest 56 atoms held, in a cell of 1.12 nm² by 27.5 Å, with a dipole correction. Its k-mesh is 2×2 shifted for structures and 3×3 shifted for energies, which are extrapolated from a Gaussian smearing of 0.2 eV. Each energy had a search for lower electronic states. rev-vdW-DF2's also tested for a magnet, and the other methods have spin only where it found one. Wavenumbers are with the slab held still, so by the reduced mass the stretch of a bond to one of its atoms is too low, by up to about half where that atom is much the lighter. Reactants and products are each at their lowest found, and apart, from runs that aren't among those timed here. Atoms count as bonded within 1.22 times the sum of their covalent radii plus 0.1 Å, and hollows of different stacking aren't told apart.", "search": "The learned potential PET-MAD began 18 scans and 40 guesses with the bonds half made, and refined the lowest, which it also tried at 24 other places. Another learned potential climbed from 32 copies of the lowest tops. DFT tried 2 of the lowest paths, and a lower one may exist. Moves between sites and conformers are taken to be faster than the step. One calculator jumped between all these structures, which is the likely cause of any warning on its trajectory's energy.", "known_errors": ["Against 15 barriers of small molecules on Ru, Rh, Ir and NiAl, derived from measurements (three are those of functionals that match molecular beams, one of them RPBE), the mean absolute error was 0.41 eV (46% of the mean size) in rev-vdW-DF2, 0.50 (55%) in r²SCAN+rVV10, 0.35 (39%) in optB88-vdW and 0.16 (18%) in RPBE. On average rev-vdW-DF2 put the 7 from the gas 0.56 eV (77%) too low, the 5 splittings on the surface 0.29 eV (31%) too low and the 3 recombinations 0.28 eV (22%) too high. In rev-vdW-DF2, 29 differences between them of over 0.2 eV (0.87 on average) were 58% off, and 86% had the right sign. So rev-vdW-DF2 missed our pass mark (0.2 eV and 25%, with differences under 50% off and 85% right in sign). RPBE met it. Trends between faces are barely tested. No measured case had a halogen, a precursor or a large ligand, or was on Mo or a silicide.", "In all 26 whole reactions that were checked against tabulated enthalpies (of metal halides, carbonyls and RuO₄), all four methods put the way from the gaseous precursor to the film too far uphill, by a mean 1.6 to 1.9 eV a molecule (47% to 57% of the mean size). Their spread doesn't show this error, and how it's shared among the steps is unknown.", "A random 162 steps were searched again on PET-MAD alone, about three times as hard and from another seed. In rev-vdW-DF2 its top was over 0.1 eV lower (about 14% of a typical barrier) in 24, and that much higher in 11. Only 10 of the lower ones were converged saddles that lead to the products, and those were at most 0.5 eV lower.", "As a test of the program alone, VASP made r²SCAN+rVV10 single points on the same structures for 1099 steps of smaller fragments without spin. Its barriers differed from our DFT code's by a mean 0.004 eV (0.6% of their mean size), and by at most 0.03."], "outcome": "The top is a saddle that was converged on DFT's forces, with a negative curvature along its mode. DFT relaxations from its two sides gave the structures before and after it. Those could stop at 0.05 eV/Å, so either may be a shelf and no true minimum.", "top_above_the_reactants_eV": {"rev-vdW-DF2": 0.35, "r²SCAN+rVV10": 0.4, "optB88-vdW": 0.37, "RPBE": 0.48, "range": "0.13 eV, 32% of their mean size (0.05 eV without RPBE)"}, "reaction_energy_eV": {"rev-vdW-DF2": -0.62, "r²SCAN+rVV10": -0.73, "optB88-vdW": -0.55, "RPBE": -0.18, "range": "0.55 eV, 106% of their mean size (0.18 eV without RPBE)", "signs": "agree"}, "rates": {"about": "By transition-state theory, at kT/h over the highest in free energy of the top and the two sides, with no tunnelling, diffusion or count of equivalent paths. Where two fragments meet, a constant is per site, and is to be multiplied by both coverages. The adsorbate's atoms vibrate harmonically on a rigid slab, with imaginary modes and those under 50 cm⁻¹ raised to that, which understates the entropy of what is loosely bound.", "°C": [200, 300, 400], "forward": {"rev-vdW-DF2_zero_point_change_to_the_top_eV": -0.03, "rev-vdW-DF2_prefactor_over_the_top_at_300_°C_per_s": "1.4e+12", "log10_rate_constant_per_s": {"rev-vdW-DF2": [8.8, 9.4, 9.8], "r²SCAN+rVV10": [8.2, 8.9, 9.4], "optB88-vdW": [8.6, 9.2, 9.7], "RPBE": [7.4, 8.2, 8.8], "range": [1.4, 1.2, 1.0], "range_without_RPBE": [0.6, 0.5, 0.4]}}, "backward": {"rev-vdW-DF2_zero_point_change_to_the_top_eV": -0.02, "rev-vdW-DF2_prefactor_over_the_top_at_300_°C_per_s": "5.3e+13", "log10_rate_constant_per_s": {"rev-vdW-DF2": [3.6, 5.4, 6.7], "r²SCAN+rVV10": [1.8, 3.9, 5.4], "optB88-vdW": [4.1, 5.8, 7.1], "RPBE": [6.9, 8.1, 9.0], "range": [5.1, 4.2, 3.6], "range_without_RPBE": [2.3, 1.9, 1.7]}}}, "in_rev-vdW-DF2": {"apart": {"Ta(CO)4*": "Ta to 2 N and 4 Ta; C to 2 Ta (×2); O to 1 Ta; O to 2 Ta", "Ta(CO)3*": "Ta to 2 N and 4 Ta; C to 2 Ta (×2); O to 1 Ta; O to 2 Ta", "CO*": "C to 3 Ta; O to 2 Ta"}, "along_the_path": {"before": {"eV_against_the_top_on_the_structures_mesh": -0.14, "parting_Ta1–C6_Å": 2.34, "bonded": "Ta to 2 N and 4 Ta; C to 2 Ta (×2); O to 1 Ta; O to 2 Ta; C to 1 Ta"}, "top": {"eV_against_the_top_on_the_structures_mesh": 0.0, "parting_Ta1–C6_Å": 2.67, "bonded": "Ta to 2 N and 4 Ta; C to 2 Ta (×2); O to 1 Ta; O to 2 Ta; C to 1 Ta"}, "after": {"eV_against_the_top_on_the_structures_mesh": -0.82, "parting_Ta1–C6_Å": 4.17, "bonded": "Ta to 2 N and 4 Ta; C to 2 Ta (×2); O to 1 Ta; O to 2 Ta; C to 3 Ta"}}, "at_the_top": {"bonds_to_the_slab_Å": {"Ta1–N(s)": [2.06, 2.15], "Ta1–Ta(s)": [2.85, 2.94, 3.06, 3.35], "C2–Ta(s)": [2.21, 2.29], "O3–Ta(s)": [2.11], "C4–Ta(s)": [2.22, 2.56], "O5–Ta(s)": [2.17, 2.27], "C6–Ta(s)": [2.11]}, "own_bonds_Å": {"Ta1–C2": 2.35, "C2–O3": 1.29, "Ta1–C4": 2.03, "C4–O5": 1.33, "Ta1–C6": 2.67, "C6–O7": 1.19, "Ta1–C8": 2.18, "C8–O9": 1.15}, "bader_charge_e": -1.68, "bader_charges_e": {"Ta1": 1.91, "C2": -0.09, "O3": -1.1, "C4": -0.31, "O5": -1.15, "C6": 0.4, "O7": -1.1, "C8": 0.83, "O9": -1.06}, "work_function_eV": {"clean": 4.28, "with_it": 4.79}, "d_band_centre_of_the_bonded_atoms_when_clean_eV": 0.94, "largest_move_of_a_slab_atom_Å": 0.2, "wavenumbers_cm-1": "82i 26 49 74 121 134 148 158 244 283 314 319 321 340 344 348 363 382 397 433 474 503 617 1158 1269 1730 2006", "structure_Å": "Ta1 0.00 0.00 1.03; C2 -2.04 1.15 0.78; O3 -2.82 1.96 1.41; C4 1.66 -1.17 0.95; O5 2.94 -1.46 0.70; C6 1.05 2.44 1.25; O7 1.35 2.25 2.38; C8 -0.62 -0.06 3.12; O9 -1.01 -0.03 4.20; Ta(s) -1.70 0.29 -1.23; Ta(s) 0.31 -2.40 -0.85; Ta(s) 0.35 2.84 -0.71; N(s) 0.35 0.78 -0.94; Ta(s) 2.47 0.26 -0.53; N(s) -1.19 -1.41 0.13; Ta(s) -2.86 2.88 -0.48; Ta(s) 3.73 -2.41 -1.20"}}, "run_times": ["a search for a fragment's poses with the learned potential PET-MAD (105 atoms): 1,718 s on 16 vCPUs (Intel Xeon).", "a search for a step's saddles with the learned potential PET-MAD (105 atoms): 901 s on 16 vCPUs (Intel Xeon).", "rev-vdW-DF2 search for a saddle and its ends in our DFT code, with the learned potential PET-MAD choosing the steps, 2 runs (105 atoms): 1,293 to 1,848 s each on 16 vCPUs (AMD EPYC, Intel Xeon).", "rev-vdW-DF2 relaxation of a slab in our DFT code (96 atoms): 72 s on 16 vCPUs (AMD EPYC).", "rev-vdW-DF2 single point on a slab in our DFT code, with a search for lower electronic states, 3 runs (96 to 105 atoms): 88 to 883 s each on 16 vCPUs (AMD EPYC, Intel Xeon).", "r²SCAN+rVV10 single point on a slab in our DFT code, with a search for lower electronic states, 2 runs (96 to 105 atoms): 280 to 306 s each on 16 vCPUs (AMD EPYC).", "optB88-vdW single point on a slab in our DFT code, with a search for lower electronic states, 2 runs (96 to 105 atoms): 127 to 284 s each on 16 vCPUs (Intel Xeon).", "RPBE single point on a slab in our DFT code, with a search for lower electronic states, 2 runs (96 to 105 atoms): 103 to 171 s each on 16 vCPUs (Intel Xeon).", "searches for saddles and their ends with a learned potential, and not DFT (105 atoms): 62 s on one shared H100.", "rev-vdW-DF2 force constants of an adsorbate by finite differences in our DFT code, 2 runs (105 atoms): 855 to 1,210 s each on 16 vCPUs (AMD EPYC, Intel Xeon)."]}